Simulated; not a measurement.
{"formula": "C6H15NO4", "space_group": "C2", "property": "effective masses", "method": {"name": "r²SCAN+rVV10 without spin–orbit coupling or phonons, as the bare bands' conductivity masses, averaged over each edge's carriers at 300 K", "program": "The DFT code and BoltzTraP2 26.3.1"}, "notes": ["A carrier's mass is the harmonic mean over directions.", "The distance to the next band is the least at one k-point, among the states within 0.1 eV of the edge.", "A density-of-states mass gives the effective density of states at 300 K, and can lie under the conductivity mass where a band isn't parabolic.", "Values are capped at 50 mₑ. A heavier mass is only rough, and the interpolation's noise can make it far too light.", "Coordinates of k are in the reciprocal axes of the conventional cell.", "The remaining notes are on the crystal's structure and ground state.", "In a crystal of molecules, the gap in r²SCAN+rVV10 was typically 35 to 45% narrower than by G₀W₀ in our tests."], "caution": "Some of these results are doubtful; see the notes after them.", "structure": {"cell": {"a": 9.805, "b": 7.537, "c": 11.068, "beta": 97.02}, "sites": [["C", "4c", 0.0114, -0.0016, 0.137], ["C", "4c", 0.1183, 0.5096, 0.694], ["C", "4c", 0.1597, 0.1287, 0.3723], ["C", "4c", 0.1672, 0.0255, 0.1542], ["C", "4c", 0.1954, 0.085, 0.5068], ["C", "4c", 0.2248, 0, 0.2888], ["H", "4c", 0.048, 0.126, 0.3502], ["H", "4c", 0.0639, 0.6735, 0.1027], ["H", "4c", 0.0741, 0.4257, 0.7596], ["H", "4c", 0.0774, 0.4645, 0.6031], ["H", "4c", 0.0814, 0.645, 0.7042], ["H", "4c", 0.1462, 0.1783, 0.5632], ["H", "4c", 0.1427, 0.3014, 0.146], ["H", "4c", 0.1599, 0.9518, 0.5267], ["H", "4c", 0.1637, 0.2059, 0.0152], ["H", "4c", 0.1916, 0.2647, 0.3547], ["H", "4c", 0.194, 0.8646, 0.3094], ["H", "4c", 0.1943, 0.5908, 0.4635], ["H", "4c", 0.2005, 0.7412, 0.879], ["H", "4c", 0.2149, 0.9294, 0.0986], ["H", "4c", 0.2074, 0.0865, 0.8093], ["O", "4c", 0.0318, 0.8415, 0.8643], ["O", "4c", 0.0626, 0.1356, 0.8701], ["O", "4c", 0.1249, 0.5719, 0.0886], ["O", "4c", 0.1993, 0.5568, 0.2106], ["N", "4c", 0.1967, 0.2047, 0.1073]], "relaxed_in": "r²SCAN+rVV10", "starting_structure": "a measured one from the Crystallography Open Database"}, "values": {"electron_mass_mₑ": 4.8, "electron_masses_by_direction_mₑ": {"along a": 2.5, "along b": 4.7, "normal to the ab plane": "over 50"}, "electron_density_of_states_mass_mₑ": 5.0, "effective_density_of_conduction_states_at_300_K_per_cm3": 2.8e+20, "conduction_bottom_at": "zone-boundary point k = (0, 0, 0.5)", "distance_to_the_next_conduction_band_eV": 0.47, "hole_mass_mₑ": 33, "hole_masses_by_direction_mₑ": {"along a": 22, "along b": 23, "normal to the ab plane": "over 50"}, "hole_density_of_states_mass_mₑ": 18, "effective_density_of_valence_states_at_300_K_per_cm3": 1.9e+21, "valence_top_at": "near k = (1, 0.2, −0.5)", "distance_to_the_next_valence_band_eV": 0.07}, "ground_state": {"method": "r²SCAN+rVV10", "program": "dft", "energy_above_hull_meV_per_atom": 193, "magnetic_order": "none"}, "notes_on_the_results": {"notes": ["Electrons, whose edge lies at the zone-boundary point k = (0, 0, 0.5): 2.48 mₑ along a, 4.66 along b and 240 normal to the ab plane, with a harmonic mean of 4.83. Their density-of-states mass, with all bands and valleys, is 5.00 mₑ. At the edge's own wavevector, the next band lies 0.57 eV higher. Among the states within 0.1 eV of the edge, that vertical distance falls to about 0.47 eV.", "Holes, whose edge lies at a point near k = (1, 0.2, −0.5): 21.5 mₑ along a, 23.0 along b and 2600 normal to the ab plane, with a harmonic mean of 33.2. Their density-of-states mass, with all bands and valleys, is 18.1 mₑ. At the edge's own wavevector, the next band lies 0.08 eV lower. Among the states within 0.1 eV of the edge, that vertical distance falls to about 0.07 eV.", "HSE06 puts the conduction bottom at Γ, so the electrons' masses may differ from these.", "The remaining notes are on the crystal's structure and ground state.", "Its volume ends 5% smaller than in the measured structure from which it began. The calculation leaves out thermal and zero-point expansion.", "Learned potentials relaxed some other structures of this formula and put them higher, and DFT didn't calculate them, so one may still be lower."], "on_the_method": {"known_error": "We have no test on crystals of molecules or on bands as narrow as its electrons' and holes', whose masses depend strongly on the functional, and whose real carriers often hop as small polarons."}}, "run_times": {"this_property": ["r²SCAN+rVV10 single point with band energies, 5 runs (52 atoms, 30 k-points): from 9 s (bands at 1 k-point) to 71 s (bands at 320 k-points) on 16 vCPUs (AMD EPYC), summing to 3.0 min.", "BoltzTraP2, band interpolation and Boltzmann transport (52 atoms, 4 bands, 132 irreducible k-points): 3 s on 4 vCPUs (AMD EPYC).", "Together these used 47 vCPU-minutes."]}}